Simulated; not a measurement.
{"formula": "SrCaLaSbO6", "space_group": "P-1", "property": "spin–orbit splittings at the band edges", "method": {"name": "r²SCAN with spin–orbit coupling", "program": "dft", "known_error": "In our tests on 11 semiconductors with no atom heavier than tellurium, r²SCAN's split-off energies were typically 5% under the measured ones (in Carrier and Wei, arXiv:cond-mat/0403409), while its gaps are usually too narrow, and its spin splittings have had only one test against measurement (Sakano et al., arXiv:1205.3005)."}, "notes": ["The bands, and so the gap, were made self-consistent with spin–orbit coupling, with no atom moved.", "The crystal has an inversion, which with time reversal keeps every level twofold, so no band's spins are split.", "Coordinates of k are in the reciprocal axes of the conventional cell.", "The remaining notes are on the crystal's structure and ground state.", "The gap in r²SCAN is typically 20 to 30% too narrow, by our tests."], "caution": "The crystal's structure or ground state is in some doubt; see the notes after the results.", "values": {"r²SCAN_gap_without_the_coupling_eV": 4.32, "r²SCAN_gap_with_the_coupling_eV": 4.32, "valence_top_at": "zone-boundary point k = (0.5, 0, 0.5)", "conduction_bottom_at": "Γ", "valence_spin_splitting_meV": 0, "valence_spin_splitting_coefficient_α_eV_Å": 0, "conduction_spin_splitting_meV": 0, "conduction_spin_splitting_coefficient_α_eV_Å": 0}, "structure": {"cell": {"a": 5.789, "b": 6.016, "c": 8.366, "alpha": 90.12, "beta": 89.65, "gamma": 89.99}, "sites": [["Sr", "2i", 0.0116, 0.5503, 0.2461], ["Ca", "2i", 0.4845, 0.0462, 0.2543], ["La", "1a", 0, 0, 0], ["La", "1h", 0.5, 0.5, 0.5], ["Sb", "1b", 0, 0, 0.5], ["Sb", "1e", 0.5, 0.5, 0], ["O", "2i", 0.1224, 0.0399, 0.7233], ["O", "2i", 0.1756, 0.2714, 0.4357], ["O", "2i", 0.2151, 0.3245, 0.0387], ["O", "2i", 0.2772, 0.82, 0.4403], ["O", "2i", 0.3333, 0.7796, 0.0706], ["O", "2i", 0.4049, 0.5667, 0.7753]], "relaxed_in": "r²SCAN", "starting_structure": "a calculated one from the Materials Project"}, "ground_state": {"method": "r²SCAN", "program": "dft", "energy_above_hull_meV_per_atom": 51, "magnetic_order": "none"}, "notes_on_the_results": {"notes": ["Without the coupling, neither edge is a threefold level that lies clear of the other bands, so no split-off energy is given.", "The remaining notes are on the crystal's structure and ground state.", "Learned potentials relaxed some other structures of this formula and put them higher, and DFT didn't calculate them, so one may still be lower."]}, "run_times": {"this_property": ["r²SCAN+SOC single point with band energies (20 atoms, 36 k-points, with a search for the band edges over many further k-points): 22 s on 16 vCPUs (AMD EPYC)."]}}